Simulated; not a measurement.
{"formula": "Y2Ru3Sn5", "space_group": "Ibam", "property": "optical response and colour of a metal", "method": {"name": "r²SCAN", "program": "dft", "known_error": "In our tests on 21 metals, its reflectance near 633 nm missed the measured one by 4 percentage points in the median, but by 19 to 28 in copper, TiN and AuAl₂, and in an earlier test by 38 in VN."}, "notes": ["The spectrum is that of independent particles, without local fields or spin–orbit coupling. The free electrons' damping isn't calculated, but taken as 0.1 eV. The transitions between bands are smeared by 0.1 eV, and their lifetimes, which would smooth peaks and dips, are left out.", "A reflectance is a flat surface's at normal incidence, and the colour is that of its mirror reflection in daylight. They and ε are means over polarisations. The film is free-standing and has that mean ε, and the sunlight is AM1.5G. The sphere is far smaller than the wavelength, and a value for a range is a mean over photon energy."], "caution": "Some of these results are doubtful; see the notes after them.", "values": {"unscreened_plasma_energy_of_free_electrons_eV": null, "polarisation_of_plasmon_and_onset": "none, as they are those of the mean ε", "lowest_plasmon_eV": null, "interband_onset_eV": null, "reflectance_percent": {"450 nm": 47, "550 nm": 46, "633 nm": 47, "650 nm": 47}, "permittivity_at_633_nm": {"ε1": 11, "ε2": 19}, "interband_ε2": {"0.5 eV": 33, "0.75 eV": 31, "1 eV": 22, "1.25 eV": 19, "1.5 eV": 16, "2 eV": 19, "3 eV": 15, "5 eV": 12}, "colour_CIELAB": {"L*": 74, "a*": 1, "b*": 0, "C*": 1}, "sunlight_absorbed_by_an_opaque_piece_percent": 52, "daylight_through_a_10_nm_film_percent": 25, "width_of_hyperbolic_range_eV": 0.0, "absorption_of_a_small_sphere_in_water_um2_per_um3": {"400 to 700 nm": 11, "700 to 1350 nm": 4.7}, "mean_interband_ε2_from_800_to_2500_nm": 24}, "structure": {"cell": {"a": 10.45, "b": 13.424, "c": 6.088}, "sites": [["Y", "8j", 0.2234, 0.3444, 0], ["Ru", "4a", 0, 0, 0.25], ["Ru", "8j", 0.0883, 0.6502, 0], ["Sn", "4b", 0.5, 0, 0.25], ["Sn", "8g", 0, 0.2042, 0.25], ["Sn", "8j", 0.1856, 0.0748, 0]], "relaxed_in": "r²SCAN", "starting_structure": "a guess, made by putting other elements into another crystal's structure, and relaxing or resizing it with learned potentials"}, "ground_state": {"method": "r²SCAN", "program": "dft", "energy_above_hull_meV_per_atom": 39, "magnetic_order": "none"}, "notes_on_the_results": {"notes": ["In this method it is a semimetal, whose few free carriers depend on how the Fermi level is smeared. Their plasma energy comes out about 1.4 eV (1.5 along a, 1.1 along b and 1.7 along c), which is too rough to count as a value, and the plasmon gets none either.", "The mean ε₂ of the transitions between bands is already over 1 at 0.3 eV, the lowest energy that is looked at, so no onset is given.", "At 633 nm, depending on the polarisation, it reflects 46% along a, 52% along b and 44% along c, a contrast of 9 points by the unrounded values.", "The absorption of a small sphere of it in water has no strong, clear peak between 0.5 and 5 eV, but rises to 41 μm² per μm³ by 5 eV. The sphere's plasmon needs ε₁ near −3.5 and a small ε₂.", "From 4.13 eV to 4.50 eV, ε₁ is negative for one polarisation and positive for another, and that is the widest of several such stretches. But to count as hyperbolic it has to be larger in size than ε₂ in both, and no such range is 0.05 eV wide. Within that stretch it comes nearest at 4.28 eV, where ε is 1.8 + 13i along a, −1.5 + 12i along b and 0.43 + 13i along c."]}, "run_times": {"this_property": ["r²SCAN single point with independent-particle optics (20 atoms, 192 k-points, 96-point k-mesh for the optics, 312 bands, k·p interpolation between the k-points): 3.0 min on 16 vCPUs (Intel Xeon)."]}}